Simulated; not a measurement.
{"formula": "CaLaPt4In2", "space_group": "P-6m2", "property": "plasma frequency and Fermi velocity", "method": {"name": "r²SCAN", "program": "The DFT code and BoltzTraP2 26.3.1", "known_error": "In our tests on 28 metals, its plasma frequencies missed the measured ones by 13% in the median and were mostly too high, most of all in the magnets Fe and FeSn, at 1.7 and 2.6 times the measured."}, "notes": ["BoltzTraP2 interpolated the bands from 96 irreducible k-points. The sums over the Fermi surface are at 300 K, without spin–orbit coupling. The plasma frequency is Drude's, unscreened. All electrons are taken to have one mean free path λ, which isn't calculated. Correlations that make electrons heavier are left out."], "values": {"plasma_frequency_eV": 4.65, "rms_fermi_velocity_1e5_m_per_s": 6.79, "resistivity_times_mean_free_path_1e-16_ohm_m2": 16.4, "lowest_plasma_frequency_eV": 4.17, "highest_plasma_frequency_eV": 4.87, "resistivity_times_mean_free_path_along_best_axis_1e-16_ohm_m2": 15.3, "resistivity_times_mean_free_path_along_worst_axis_1e-16_ohm_m2": 19.2}, "structure": {"cell": {"a": 4.601, "c": 9.241}, "sites": [["Ca", "1a", 0, 0, 0], ["La", "1d", "1/3", "2/3", 0.5], ["Pt", "2g", 0, 0, 0.3301], ["Pt", "2h", "1/3", "2/3", 0.1621], ["In", "2i", "2/3", "1/3", 0.2364]], "relaxed_in": "r²SCAN", "starting_structure": "a calculated one from the Open Quantum Materials Database"}, "ground_state": {"method": "r²SCAN", "program": "dft", "energy_above_hull_meV_per_atom": 49, "magnetic_order": "none"}, "notes_on_the_results": {"notes": ["The plasma frequency is 4.87 eV in the ab plane and 4.17 along c, with a root mean square of 4.65. On their own k-mesh, these sums have 0.38 states per eV and atom at the Fermi level.", "The resistivity times λ is 15.3 × 10⁻¹⁶ Ω m² in the ab plane and 19.2 along c, with a harmonic mean of 16.4."]}, "run_times": {"this_property": ["r²SCAN single point with band energies, 2 runs (8 atoms, 405 k-points): 19 s (bands at 42 k-points) and 27 s (bands at 96 k-points) on 4 vCPUs (AMD EPYC).", "r²SCAN single point with band energies (8 atoms, 405 k-points, bands at 320 k-points): 23 s on 16 vCPUs (AMD EPYC).", "BoltzTraP2, band interpolation and Boltzmann transport, 2 runs (8 atoms, 5 bands): 10 s (42 irreducible k-points) and 10 s (96 irreducible k-points) on 4 vCPUs (AMD EPYC).", "Together these used 11 vCPU-minutes."]}}